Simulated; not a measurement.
{"fragment": "Ni(cyclo[C(CHCH3)CHCHCHCH])", "formula": "NiC7H8", "face": "NiSi₂(111)", "about": "Part of a network of reactions for the thermal atomic layer deposition of NiSi2 on itself. The slab was cut from the crystal at rev-vdW-DF2's lattice (a = 5.437 Å), and is 10.9 Å thick, with its lowest 50% of atoms held and Si outermost. In rev-vdW-DF2 it had the lowest surface energy of 18 endings of 9 low-index faces that aren't polar, each in its smallest cell, at chemical potentials midway between those of the film's equilibria with its two neighbouring solids. In rev-vdW-DF2's tests of this slab with Cl, CO and an adatom, a finer k-mesh than the energies' moved an energy of adsorption by up to 0.02 eV (2.5%), a wider cell (where the site was the same) by 0.009 eV (1.1%), and more held layers by 0.01 eV (1.2%), where the percentages are of those energies' mean size.", "method": "Plane-wave PAW DFT. rev-vdW-DF2 made the structures and vibrations, from starts that learned potentials proposed, and r²SCAN+rVV10, optB88-vdW and RPBE are single points on those structures. optB88-vdW is close kin to rev-vdW-DF2, so their agreement shows little, and RPBE has no dispersion, so it binds large fragments too weakly. A star marks what is adsorbed. Each fragment is alone in its cell on a clean face, where a film that grows is crowded and rough. Energies are electronic, with no zero-point energy unless they say so. The slab is Ni36Si72, with its lowest 54 atoms held, in a cell of 1.15 nm² by 27.5 Å, with a dipole correction. Its k-mesh is 2×2 shifted for structures and 3×3 shifted for energies, which are extrapolated from a Gaussian smearing of 0.2 eV. Each energy had a search for lower electronic states. rev-vdW-DF2's also tested for a magnet, and the other methods have spin only where it found one. Free molecules and solids were relaxed in rev-vdW-DF2 too, in cells and meshes of their own, and each method has one cutoff for them and the slab. Atoms count as bonded within 1.22 times the sum of their covalent radii plus 0.1 Å, and hollows of different stacking aren't told apart. Wavenumbers are with the slab held still, so by the reduced mass the stretch of a bond to one of its atoms is too low, by up to about half where that atom is much the lighter.", "search": "The learned potential PET-MAD relaxed 112 starts, which were made by docking it at random sites. It then tried 96 changes to the lowest. Another learned potential relaxed 144 more starts. DFT relaxed 5 of the proposed structures.", "known_errors": ["Against 9 binding energies of H, O and small molecules on Ru, Rh and Ir, derived from measurements, the mean absolute error was 0.33 eV (29% of the mean size) in rev-vdW-DF2, 0.49 (43%) in r²SCAN+rVV10, 0.33 (29%) in optB88-vdW and 0.29 (25%) in RPBE. In rev-vdW-DF2, all of them were too strong. RPBE's error is mostly that of NH₃ and two alkanes, which it binds too weakly or not at all. In rev-vdW-DF2, 7 differences between them of over 0.2 eV (0.61 on average) were 25% off, and 100% had the right sign. So rev-vdW-DF2 missed our pass mark (0.2 eV and 25%, with differences under 50% off and 85% right in sign). Trends between faces are barely tested. No measured case had a halogen, a precursor or a large ligand, or was on Mo or a compound.", "In all 26 whole reactions that were checked against tabulated enthalpies (of metal halides, carbonyls and RuO₄), all four methods put the way from the gaseous precursor to the film too far uphill, by a mean 1.6 to 1.9 eV a molecule (47% to 57% of the mean size). Their spread doesn't show this error, and how it's shared among the steps is unknown.", "A random 75 early fragments were searched again, about three times as hard and from another seed. In rev-vdW-DF2 that found a state over 0.1 eV lower (3% of a mean formation energy) in 6 of them, by at most 0.8 eV. The larger ones among them had had about 50 to 65 starts on PET-MAD, where later ones have 112."], "first_starts_that_became_something_else_on_PET-MAD": {"Ni([CH3][CH]1[C]2[CH][CH][CH]1[CH]2)*": 1, "NiH(cyclo[C(CHCH3)CHCCHCH])*": 1}, "formation_energy_eV": {"reaction": "Ni(solid) + 7 CH4(g) → Ni(cyclo[C(CHCH3)CHCHCHCH])* + 10 H2(g)", "rev-vdW-DF2": 5.74, "r²SCAN+rVV10": 6.55, "optB88-vdW": 5.7, "RPBE": 7.73, "range": "2.03 eV, 32% of their mean size (0.85 eV without RPBE)", "signs": "agree"}, "in_rev-vdW-DF2": {"bonded": "Ni to 3 Ni and 4 Si; C to 1 Si (×2)", "bonds_to_the_slab_Å": {"Ni1–Si(s)": [2.23, 2.28, 2.33, 2.37], "Ni1–Ni(s)": [2.59, 2.6, 2.61], "C6–Si(s)": [2.0], "C9–Si(s)": [2.01]}, "own_bonds_Å": {"C2–C6": 1.53, "C6–C8": 1.49, "C8–C9": 1.47, "C9–C11": 1.49, "C11–C13": 1.39, "C8–C15": 1.41, "C13–C15": 1.42}, "bader_charge_e": -1.18, "bader_charges_e": {"Ni1": -0.2, "C2": 0.02, "C6": -0.49, "C8": -0.03, "C9": -0.48, "C11": -0.14, "C13": -0.02, "C15": -0.06}, "work_function_eV": {"clean": 4.74, "with_it": 4.17}, "d_band_centre_of_the_bonded_atoms_when_clean_eV": -2.67, "largest_move_of_a_slab_atom_Å": 0.18, "poses_and_their_eV_above_it_on_the_structures_mesh": [["Ni to 3 Ni and 4 Si; C to 1 Si (×2)", 0.0], ["Ni to 3 Ni and 4 Si; C to 1 Si (×2)", 0.03], ["Ni to 3 Ni and 4 Si; C to 1 Si (×2)", 0.06], ["Ni to 1 Ni and 3 Si; C to 1 Si (×2)", 0.35]], "structure_Å": "Ni1 0.00 0.00 0.63; C2 3.29 5.17 2.83; H3 4.17 5.80 2.68; H4 2.41 5.75 2.51; H5 3.19 4.97 3.91; C6 3.41 3.87 2.04; H7 4.36 3.35 2.29; C8 2.28 2.92 2.25; C9 2.33 1.47 2.04; H10 3.25 0.92 2.25; C11 1.03 0.93 2.53; H12 0.86 -0.11 2.81; C13 0.25 2.03 2.91; H14 -0.77 1.98 3.27; C15 0.99 3.23 2.71; H16 0.64 4.22 2.97; Si(s) 0.00 -0.06 -1.61; Ni(s) -1.91 -1.14 -0.71; Ni(s) 1.93 -1.15 -0.71; Ni(s) 0.03 2.17 -0.80; Si(s) 2.01 1.13 0.09; Si(s) 0.00 -2.28 0.14; Si(s) -1.92 1.10 0.07; Si(s) 3.77 4.29 0.12"}, "run_times": ["a search for a fragment's poses with the learned potential PET-MAD (124 atoms): 1,176 s on 16 vCPUs (Intel Xeon).", "relaxations with a learned potential, and not DFT (124 atoms): 40 s on one shared H100.", "rev-vdW-DF2 relaxation of a slab, 6 runs (108 to 124 atoms): 33 to 328 s each on 16 vCPUs (AMD EPYC, Intel Xeon).", "rev-vdW-DF2 single point on a slab, with a search for lower electronic states, 3 runs (108 to 124 atoms): 26 to 502 s each on 16 vCPUs (AMD EPYC, Intel Xeon).", "r²SCAN+rVV10 single point on a slab, with a search for lower electronic states, 2 runs (108 to 124 atoms): 128 to 364 s each on 16 vCPUs (AMD EPYC).", "optB88-vdW single point on a slab, with a search for lower electronic states, 2 runs (108 to 124 atoms): 47 to 74 s each on 16 vCPUs (AMD EPYC).", "RPBE single point on a slab, with a search for lower electronic states, 2 runs (108 to 124 atoms): 45 to 60 s each on 16 vCPUs (AMD EPYC, Intel Xeon).", "rev-vdW-DF2 force constants of an adsorbate by finite differences in the DFT code, 3 runs (124 atoms): 526 to 2,321 s each on 16 vCPUs (AMD EPYC, Intel Xeon)."]}